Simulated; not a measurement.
{"formula": "LaMnO3", "space_group": "R-3c", "property": "optical response and colour of a metal", "method": {"name": "r²SCAN+U (U = 1.7 eV on Mn)", "program": "dft", "known_error": "In our tests on 21 metals, its reflectance near 633 nm missed the measured one by 4 percentage points in the median, but by 19 to 28 in copper, TiN and AuAl₂, and in an earlier test by 38 in VN."}, "notes": ["The spectrum is that of independent particles, without local fields or spin–orbit coupling. The free electrons' damping isn't calculated, but taken as 0.1 eV. The transitions between bands are smeared by 0.1 eV, and their lifetimes, which would smooth peaks and dips, are left out.", "A reflectance is a flat surface's at normal incidence, and the colour is that of its mirror reflection in daylight. They and ε are means over polarisations. The film is free-standing and has that mean ε, and the sunlight is AM1.5G. The sphere is far smaller than the wavelength, and a value for a range is a mean over photon energy. The dip is the lowest clear local minimum from 390 to 750 nm, and its place is only rough.", "These are the figures of the magnetic order that is given, and can change much with that order. The plasma energy and colour can be far off if the moments are false. r²SCAN+U misplaces the f levels of La, so the transitions from or to them are unreliable.", "The lowest plasmon is taken as the first energy at which ε₁ rises through zero with an ε₂ under 2, or under 5 if that zero is sharp. The strongest peak of energy loss can lie far higher.", "The remaining notes are on the crystal's structure and ground state.", "r²SCAN+U can choose the wrong magnetic order, or give one to a crystal that really has none."], "caution": "The crystal's structure or ground state is in some doubt; see the notes after the results.", "structure": {"cell": {"a": 5.585, "c": 13.406}, "sites": [["La", "6a", 0, 0, 0.25], ["Mn", "6b", 0, 0, 0], ["O", "18e", 0.4345, 0, 0.25]], "relaxed_in": "r²SCAN+U (U = 1.7 eV on Mn)", "starting_structure": "a calculated one from the Open Quantum Materials Database"}, "values": {"unscreened_plasma_energy_of_free_electrons_eV": 2.97, "polarisation_of_plasmon_and_onset": "none, as they are those of the mean ε", "lowest_plasmon_eV": 1.99, "interband_onset_eV": null, "width_of_clear_window_above_plasmon_eV": 0.0, "reflectance_percent": {"450 nm": 10, "550 nm": 3, "633 nm": 22, "650 nm": 24}, "permittivity_at_633_nm": {"ε1": -0.14, "ε2": 1.9}, "dip_in_reflectance": {"wavelength_nm": 570, "reflectance_percent": 2}, "interband_ε2": {"0.5 eV": 3.0, "0.75 eV": 3.2, "1 eV": 4.0, "1.25 eV": 4.6, "1.5 eV": 4.3, "2 eV": 1.4, "3 eV": 1.1, "5 eV": 1.6}, "plasmonic_quality_−ε1/ε2_at_633_nm": 0.07, "colour_CIELAB": {"L*": 29, "a*": 32, "b*": -15, "C*": 35}, "sunlight_absorbed_by_an_opaque_piece_percent": 73, "daylight_through_a_10_nm_film_percent": 92, "width_of_hyperbolic_range_eV": 0.0, "absorption_of_a_small_sphere_in_water_um2_per_um3": {"400 to 700 nm": 9.1, "700 to 1350 nm": 21}, "mean_interband_ε2_from_800_to_2500_nm": 3.9}, "ground_state": {"method": "r²SCAN+U", "program": "dft", "energy_above_hull_meV_per_atom": 0, "magnetic_order": "ferromagnetic", "kind_of_order_is_decided_in_this_method": false}, "notes_on_the_results": {"notes": ["The mean ε₁ first rises through zero at 1.35 eV, but with an ε₂ of 5.0 that is too damped to count as a plasmon. With such a loss a zero counts only if its width is under a fifth of its energy, and this one's width is more than that energy. The lowest zero that is sharp, or has little loss, is the plasmon at 1.99 eV. By axis, the lowest plasmons are: 1.99 eV (a zero at 1.18 eV is too damped) across c and 1.99 eV along c.", "Up to 8 eV, the mean ε₂ of the transitions between bands has local peaks of 4.6 at 1.3 eV, 1.2 at 3.1 eV and 6.3 at 5.8 eV. It is already over 1 at 0.3 eV, the lowest energy that is looked at, so no onset is given. But it falls under 1 higher up. Counting only energies below 5 eV, it stays there longest from 3.34 eV, and that stretch ends at 4.76 eV. It is over 1 at the plasmon, so no clear window, in which it would stay under 1, opens there.", "Between 0.5 and 5 eV, a small sphere of it in water absorbs with its most prominent peak at 1.88 eV, where its cross-section for each volume is 29 μm² per μm³ and ε is −0.33 + 2.2i for the polarisation that absorbs most. The sphere's plasmon needs ε₁ near −3.5 and a small ε₂.", "From 1.18 eV to 1.82 eV, ε₁ is negative for one polarisation and positive for another. But to count as hyperbolic it has to be larger in size than ε₂ in both, and no such range is 0.05 eV wide. Within that stretch it comes nearest at 1.39 eV, where ε is 0.40 + 5.0i across c and −0.72 + 4.6i along c.", "The remaining notes are on the crystal's structure and ground state.", "The Mn ions lie on a symmetry axis and, by a rough count from the net moment, may have their d level partly filled, and no run started from a Jahn–Teller distortion that alternates from ion to ion. So r²SCAN+U could have missed a gap that needs such a distortion, or an order of the orbitals or charges.", "The crystal comes out as a metal with its U, which suits insulators: a U favours moments, and an order of charges or orbitals that would open a gap can be missed."]}, "run_times": {"this_property": ["r²SCAN+U single point with independent-particle optics (10 atoms, 9×9×9 k-mesh, 123 bands, k·p interpolation between the k-points, spin-polarised): 47 s on 16 vCPUs (AMD EPYC)."]}}